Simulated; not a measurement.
{"material": "amorphous B₅₁Mg₂₆Si₁₃Ca₁₀ oxide", "family": "silicate glasses and oxynitrides", "design": {"base": "B", "second": "Si", "second_percent": 13, "third": "Mg", "third_percent": 26, "fourth": "Ca", "fourth_percent": 10, "nitrogen": 0}, "nominal_atomic_percent": {"B": 21.38, "Ca": 4.19, "Mg": 10.9, "O": 58.07, "Si": 5.45}, "method": "The learned potential PET-MAD-S 1.6 cooled 6 melts of about 101 atoms (starting temperature 2400 to 3200 K) at 67 to 89 K/ps, with its pressure corrected to DFT's, to 45% of their starting temperature, and then to 300 K in a few ps. r²SCAN+rVV10 then relaxed each glass's atoms and volume at 0 K. Springs kept the hot anions from pairing. So fast a quench leaves more disorder than a real glass has, and the composition may really crystallise or unmix. VASP then calculated the cells in r²SCAN+rVV10 at one k-point, without spin. A learned potential proposes how the ions follow a strain or a field, and directions in which it slides are pinned. That can leave one cell's modulus a fifth too high. The moduli are Voigt's averages, an upper bound. Neighbours are counted within 1.32 times the cation's usual distance to its three nearest anions, and their means are over the cations. The mean bond length averages each kind of bond's median. The formation energy is from the elements' crystals and molecules, with no correction. The electrons' responses are plain r²SCAN's. The spectrum is of independent electrons on a finer mesh, with the empty bands raised by HSE06's shift. Tauc's line is fitted where α is 30,000 to 200,000 per cm, and no gap is given where it ends well below the cells' lowest transitions. The index is at 633 nm, from ε∞ in a finite field, with that spectrum's dispersion.", "check_against_measurements": {"summary": "Against measurements on dense films and bulk glasses of oxides and oxynitrides, this method's mean error, and its root-mean-square error in a change, were: density 1% low and 5% (45 cases); Young's modulus 18% low and 21% (29 cases); index 1% high and 3% (34 cases); dielectric constant κ 3% low and 37% (76 cases); Tauc gap 13% low and 23% (31 cases, and 1 with no value). Over amorphous materials of all sorts, they were 1% high and 2% for 50 bond lengths, and 1% high and 13% for 53 coordination numbers. No formation energy or thermal conductivity was compared.", "properties": {"density": {"bar": "met", "least_change_taken_as_resolved": "12%"}, "Young's modulus": {"bar": "missed, with an error in a change of 21% (23% among films), against a bar of 11% and 64% for predicting no change", "least_change_taken_as_resolved": "26%"}, "refractive index": {"bar": "missed, with an error in a change of 4.1% among films, against a bar of 3.5% and 19% for predicting no change", "least_change_taken_as_resolved": "7%"}, "dielectric constant κ": {"bar": "missed, with an error in a change of 37% (45% among films), against a bar of 15% and 90% for predicting no change", "least_change_taken_as_resolved": "57%"}, "Tauc gap": {"bar": "missed, with an error in a change of 23%, against a bar of 9% and 39% for predicting no change", "least_change_taken_as_resolved": "26%"}, "mean bond length": {"bar": "missed, with an error in a change of 2.7% among films, against a bar of 2% and 22% for predicting no change", "least_change_taken_as_resolved": "4%"}, "mean coordination number": {"bar": "missed, with an error in a change of 13% (15% among films), against a bar of 10% and 69% for predicting no change", "least_change_taken_as_resolved": "17%"}}}, "density_g_per_cm3": {"mean": 2.532, "standard_error": 0.03, "cells": 6}, "youngs_modulus_gpa": {"mean": 69.672, "standard_error": 5.424, "cells": 6}, "refractive_index": {"mean": 1.582, "standard_error": 0.008, "cells": 4}, "static_dielectric_constant": {"mean": 6.397, "standard_error": 0.086, "cells": 4}, "tauc_gap_ev": {"mean": 6.624, "standard_error": 0.086, "cells": 4}, "mean_coordination": {"mean": 4.055, "standard_error": 0.046, "cells": 6}, "mean_bond_length_angstrom": {"mean": 1.783, "standard_error": 0.011, "cells": 6}, "formation_energy_ev_per_atom": {"mean": -2.804, "standard_error": 0.009, "cells": 6}, "neighbours": {"B": {"O": {"number": 3.131, "median_distance_angstrom": 1.383}}, "Ca": {"O": {"number": 6.8, "median_distance_angstrom": 2.415}}, "Mg": {"O": {"number": 4.833, "median_distance_angstrom": 2.019}}, "O": {"B": {"number": 1.156, "median_distance_angstrom": 1.383}, "Ca": {"number": 0.483, "median_distance_angstrom": 2.415}, "Mg": {"number": 0.906, "median_distance_angstrom": 2.019}, "Si": {"number": 0.381, "median_distance_angstrom": 1.631}}, "Si": {"O": {"number": 4.061, "median_distance_angstrom": 1.631}}}, "spectrum": {"note": "Near and below the gap it includes the defect states that so fast a quench leaves.", "photon_energy_ev": [5.6, 6.1, 6.6, 7.1, 7.6, 8.1, 8.6, 9.1, 9.6], "epsilon_2": [0.0, 0.003, 0.03, 0.098, 0.216, 0.417, 0.756, 1.289, 1.837]}, "notes_on_the_results": {"remarks": ["HSE06's highest filled and lowest empty levels at Γ, which may be a defect's, lie 5.86, 5.80, 6.02, 6.20 eV apart in the cells. It puts the six levels on each side of the gap 1.17 eV further apart, on average, than r²SCAN does.", "Tauc's line is fitted to the cells' mean r²SCAN spectrum of independent electrons, raised by that much, where α is 30,000 to 200,000 cm⁻¹. α first reaches 10,000 cm⁻¹ at 6.85 eV and 100,000 cm⁻¹ at 8.20 eV.", "The cells' own indices are 1.605, 1.569, 1.579, 1.573, and those cells' mean density is 2.537 g/cm³."]}, "run_times": ["melt and quench on the learned potential PET-MAD-S 1.6 (with VASP's single points, to correct its pressure), 6 runs (97 to 103 atoms): 6,260 to 6,596 s each on 4 vCPUs (AMD EPYC).", "r²SCAN+rVV10 relaxation in VASP, 6 runs (97 to 103 atoms): 326 to 1,444 s each on 16 vCPUs (AMD EPYC).", "r²SCAN response to a field in VASP, 4 runs (97 to 103 atoms): 1,024 to 1,287 s each on 16 vCPUs (AMD EPYC).", "r²SCAN+rVV10 force constants in VASP, 4 runs (97 to 103 atoms): 384 to 734 s each on 16 vCPUs (AMD EPYC, Intel Xeon).", "r²SCAN+rVV10 elastic constants in VASP, 6 runs (97 to 103 atoms): 910 to 1,057 s each on 16 vCPUs (AMD EPYC).", "HSE06 levels in VASP, 4 runs (97 to 103 atoms): 72 to 150 s each on 16 vCPUs (AMD EPYC).", "r²SCAN optical spectrum in VASP, 4 runs (97 to 103 atoms): 528 to 670 s each on 16 vCPUs (AMD EPYC).", "r²SCAN response to a field in VASP (again, by damped steps, as the Born charges had missed their sum rule) (100 atoms): 1,325 s on 16 vCPUs (AMD EPYC)."]}